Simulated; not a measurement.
{"material": "amorphous SiO₂/largely crystalline HfO₂ with an oxide layer of 75% Nb and 25% Ga", "family": "dipole layers between amorphous silica and largely crystalline hafnia", "design": {"dopant": "Ga", "codopant": "Nb", "share": 75}, "added_cations_1e14_per_cm2": {"Ga": 1.81, "Nb": 5.44}, "method": "Learned potentials made this structure. NEP89 quenched the two films, and PET-MAD relaxed them, and then, with every mass set to 25 u, melted the middle of the stack at 5000 K, held it at 3200 K for 4.5 ps, cooled it to 1400 K in 9 ps and then to 100 K, and relaxed it. r²SCAN at 500 eV (PAW, Γ point, dipole correction) then relaxed it for up to 12 steps, towards 0.12 eV/Å. Atoms tagged 0 stayed where the potentials put them, and those tagged 2 moved as one body. The undoped stacks' and crystalline oxides' values were calculated beforehand in the DFT code, with the same PAW files. A threshold shift is the vacuum step of a blank, which is the same stack with a layer of HfO₂, less this stack's.", "check_against_measurements": "This method missed its check: for six elements, differences between mean shifts were 0.32 V off, where 0.25 was allowed and predicting no change gives 0.44. That supports a large change's direction, and not its size. The other quantities are unchecked. No measured shift was compared for Ga. No measured shift was compared for Nb.", "limits": "There is no silicon channel, gate metal or fixed charge, and the layer was put at the interface by hand. The potentials have no explicit long-range electrostatics. PET-MAD's energies favour large dipoles more than r²SCAN's do, so it probably exaggerates differences between layers. The slab's free faces can set its gap. The melt's height is fixed by an assumed volume for each oxide, which the added thickness mostly repeats.", "note": "This is one small glass. Its step scatters from glass to glass by 0.6 to 1.2 V, depending on the layer, so only the mean of many is a prediction. A state's shares are as the DFT code divides it among the atoms, and another division would give other shares.", "zero_of_the_shifts": "The blank only adds HfO₂ to HfO₂, which should shift nothing, yet its vacuum step lies 0.26 ± 0.05 V from that of the stack with no layer, for an unknown cause. So the zero of these shifts is unsure by about that much, and those from the blank were mostly more negative than the measured ones. This layer's mean shift is negative from the blank and positive from the stack with no layer, so the calculation doesn't show which way it moves a threshold.", "threshold_shift_of_all_cells_V": {"mean": -0.053, "standard_error": 0.064, "cells": 125, "mean_from_the_stack_with_no_layer": 0.201}, "r2SCAN": {"vacuum_step_hafnia_less_silica_eV": -1.496, "slab_gap_eV": 3.677, "highest_filled_state_shares": {"Si": 0.01, "O": 0.95, "Hf": 0.02, "Ga": 0.0, "Nb": 0.02}, "lowest_empty_state_shares": {"Si": 0.01, "O": 0.32, "Hf": 0.02, "Ga": 0.01, "Nb": 0.64}, "threshold_shift_V": -0.044, "largest_force_left_eV_per_angstrom": 0.089, "dopants": {"Ga": {"effective_coordination_number": 3.89, "oxygen_bond_angstrom": 1.832, "share_of_its_oxygens_on_Si": 0.5, "share_of_its_oxygens_on_Hf": 0.12}, "Nb": {"effective_coordination_number": 4.07, "oxygen_bond_angstrom": 1.886, "share_of_its_oxygens_on_Si": 0.27, "share_of_its_oxygens_on_Hf": 0.58}}, "Si_O_Si_bridges": 43, "oxygens_on_one_Si": 10, "O_O_bonds": 0}, "structure_from_the_learned_potentials": {"cell_angstrom": [10.5, 10.5, 30.0], "elements": "Si O Si O O O O Si Si Si O Si Si O O O O O Si O O O Si Si O O Si O O Si Si O Si O O O O O Si O O Si O O O O O Si Si O O O O Si Si O O O O O O Si Si O O O O Si O Si O O O Hf Hf O Hf Hf O Hf Hf O O O O O O O O O Hf Hf Hf O O O O O O O Hf Hf Hf Hf O O O O Hf O O O Hf O O Hf O O O O O Hf O O O O O Hf O O O O Hf O Hf Hf Hf Hf O O O O O Hf O O O O O Ga O O O Nb Nb O O O Nb O Nb O O Nb O O O Nb O Ga", "tags": "11111001000011011001110101010110000100111000010100101100000111001011101122211121121121111122211112121112121211111212221211212212111211111211122111111111111111111111111111", "positions_angstrom": [[6.264, 7.064, 9.551], [8.125, 6.512, 13.11], [9.939, 3.708, 9.699], [2.991, 0.387, 12.489], [7.21, 0.441, 9.861], [4.228, 0.771, 6.099], [3.615, 0.023, 8.453], [0.073, 6.495, 10.256], [8.544, 1.323, 6.215], [1.654, 8.799, 6.719], [7.317, 7.693, 6.196], [6.32, 3.353, 6.251], [4.291, 5.83, 14.265], [6.302, 2.986, 10.469], [10.498, 6.438, 8.64], [6.975, 6.519, 10.882], [10.112, 4.98, 10.707], [3.289, 8.769, 6.55], [4.272, 9.977, 7.068], [6.251, 8.663, 9.623], [0.324, 0.589, 12.316], [3.812, 6.519, 12.911], [1.027, 1.058, 5.93], [6.734, 3.517, 9.007], [3.034, 5.487, 8.116], [3.648, 4.33, 14.629], [7.544, 6.204, 6.838], [9.477, 7.466, 10.964], [8.376, 9.32, 8.079], [4.548, 0.818, 12.518], [5.206, 3.687, 11.461], [3.107, 3.1, 7.225], [0.102, 6.146, 7.06], [7.594, 2.522, 5.666], [7.888, 10.376, 5.799], [5.982, 4.607, 12.522], [9.104, 5.886, 6.531], [1.35, 9.315, 8.261], [1.754, 1.146, 11.761], [9.645, 0.004, 10.13], [1.56, 6.897, 10.723], [2.081, 4.222, 7.76], [1.308, 1.248, 7.536], [0.946, 4.78, 6.753], [2.177, 1.953, 5.152], [1.854, 0.876, 10.149], [8.712, 1.345, 7.859], [6.584, 9.741, 10.763], [7.343, 9.203, 6.799], [6.665, 4.953, 6.258], [5.415, 0.809, 13.912], [1.139, 9.95, 5.672], [5.298, 10.371, 11.476], [4.214, 5.321, 9.27], [8.544, 0.18, 8.983], [5.803, 9.532, 7.191], [6.145, 2.661, 7.729], [0.892, 7.412, 6.41], [7.179, 6.339, 8.417], [8.387, 3.812, 8.988], [0.92, 3.67, 8.912], [9.528, 1.015, 11.423], [2.012, 0.276, 8.647], [4.918, 3.121, 5.414], [3.974, 4.441, 10.637], [10.025, 1.533, 5.57], [8.208, 1.072, 12.303], [8.055, 7.364, 11.74], [5.594, 4.673, 8.767], [3.613, 2.255, 5.925], [4.659, 6.834, 9.549], [7.495, 8.908, 11.854], [1.967, 9.597, 22.999], [8.973, 7.926, 24.13], [0.234, 5.489, 22.521], [9.589, 5.498, 20.423], [8.977, 2.598, 21.995], [7.806, 9.226, 16.385], [8.982, 4.5, 23.027], [3.374, 4.015, 19.158], [5.342, 7.592, 20.335], [7.223, 6.681, 24.257], [3.734, 3.606, 21.432], [7.406, 1.126, 21.708], [5.471, 1.534, 23.704], [0.431, 1.184, 17.778], [8.738, 4.426, 18.146], [5.243, 2.75, 16.586], [2.125, 1.986, 19.932], [7.956, 0.056, 15.057], [3.714, 0.198, 23.536], [7.215, 0.198, 23.548], [5.47, 7.934, 24.123], [0.308, 7.736, 20.55], [3.677, 1.151, 21.768], [1.311, 8.232, 13.474], [5.371, 3.56, 19.56], [3.725, 9.12, 24.84], [9.273, 9.787, 19.849], [8.973, 1.53, 23.72], [9.506, 6.01, 16.914], [2.153, 1.206, 16.756], [3.534, 0.334, 19.819], [3.733, 5.492, 22.52], [3.803, 6.214, 20.528], [1.972, 1.534, 23.702], [6.371, 5.525, 17.666], [1.962, 7.027, 22.323], [2.217, 4.922, 16.345], [2.522, 3.167, 17.449], [9.262, 2.254, 19.882], [9.455, 8.182, 15.708], [1.999, 2.62, 21.983], [5.484, 4.506, 23.017], [7.017, 6.166, 20.439], [0.212, 0.196, 23.547], [5.464, 7.026, 22.317], [3.723, 6.679, 24.26], [5.506, 0.988, 20.072], [0.219, 9.116, 24.848], [9.813, 2.454, 10.708], [7.359, 0.122, 19.797], [7.212, 9.119, 24.848], [6.814, 2.94, 14.346], [1.982, 4.504, 23.018], [0.224, 6.675, 24.266], [7.275, 3.648, 21.308], [7.238, 5.49, 22.519], [0.224, 3.555, 21.571], [4.519, 2.437, 12.254], [1.524, 9.799, 15.964], [5.472, 9.599, 22.988], [7.077, 4.533, 19.244], [3.894, 8.94, 20.588], [10.423, 4.056, 19.382], [8.894, 7.625, 20.195], [5.476, 2.494, 21.665], [1.969, 7.929, 24.128], [6.281, 8.042, 16.062], [8.367, 5.275, 15.487], [0.238, 1.091, 21.735], [8.976, 7.023, 22.322], [8.967, 9.593, 23.002], [0.223, 0.652, 19.643], [2.084, 7.396, 18.509], [0.567, 4.907, 17.606], [5.824, 5.713, 14.809], [5.015, 7.785, 18.363], [1.667, 2.718, 12.232], [2.101, 6.907, 12.428], [8.759, 7.351, 18.197], [1.738, 4.725, 19.956], [1.719, 9.804, 19.865], [4.769, 2.644, 14.949], [0.786, 8.32, 15.221], [3.714, 5.354, 17.693], [3.612, 6.634, 15.56], [1.007, 3.61, 15.092], [2.124, 7.823, 20.175], [7.029, 8.774, 20.432], [5.205, 6.717, 16.89], [3.51, 0.464, 17.881], [3.193, 1.663, 15.072], [7.516, 4.834, 13.884], [0.924, 6.549, 15.899], [1.103, 5.506, 13.152], [9.131, 3.859, 13.288], [0.535, 3.824, 13.336], [7.34, 10.377, 17.888], [7.338, 1.213, 13.871]]}, "structure_after_r2SCAN": {"cell_angstrom": [10.5, 10.5, 30.0], "elements": "Si O Si O O O O Si Si Si O Si Si O O O O O Si O O O Si Si O O Si O O Si Si O Si O O O O O Si O O Si O O O O O Si Si O O O O Si Si O O O O O O Si Si O O O O Si O Si O O O Hf Hf O Hf Hf O Hf Hf O O O O O O O O O Hf Hf Hf O O O O O O O Hf Hf Hf Hf O O O O Hf O O O Hf O O Hf O O O O O Hf O O O O O Hf O O O O Hf O Hf Hf Hf Hf O O O O O Hf O O O O O Ga O O O Nb Nb O O O Nb O Nb O O Nb O O O Nb O Ga", "tags": "11111001000011011001110101010110000100111000010100101100000111001011101122211121121121111122211112121112121211111212221211212212111211111211122111111111111111111111111111", "positions_angstrom": [[6.27, 7.072, 9.551], [8.132, 6.524, 13.116], [9.942, 3.716, 9.692], [3.013, 0.412, 12.499], [7.213, 0.445, 9.862], [4.228, 0.771, 6.099], [3.615, 0.023, 8.453], [0.083, 6.495, 10.259], [8.544, 1.323, 6.215], [1.654, 8.799, 6.719], [7.317, 7.693, 6.196], [6.32, 3.353, 6.251], [4.331, 5.838, 14.309], [6.332, 3.025, 10.475], [10.498, 6.438, 8.64], [6.981, 6.52, 10.88], [10.117, 4.982, 10.705], [3.289, 8.769, 6.55], [4.272, 9.977, 7.068], [6.252, 8.669, 9.629], [0.348, 0.604, 12.307], [3.85, 6.526, 12.955], [1.027, 1.058, 5.93], [6.741, 3.529, 9.0], [3.034, 5.487, 8.116], [3.68, 4.339, 14.668], [7.544, 6.204, 6.838], [9.485, 7.465, 10.965], [8.376, 9.32, 8.079], [4.574, 0.839, 12.528], [5.237, 3.711, 11.475], [3.107, 3.1, 7.225], [0.102, 6.146, 7.06], [7.594, 2.522, 5.666], [7.888, 10.376, 5.799], [6.014, 4.605, 12.556], [9.104, 5.886, 6.531], [1.35, 9.315, 8.261], [1.779, 1.158, 11.756], [9.654, 0.008, 10.123], [1.57, 6.89, 10.734], [2.081, 4.222, 7.76], [1.308, 1.248, 7.536], [0.946, 4.78, 6.753], [2.177, 1.953, 5.152], [1.868, 0.882, 10.147], [8.712, 1.345, 7.859], [6.591, 9.745, 10.769], [7.343, 9.203, 6.799], [6.665, 4.953, 6.258], [5.456, 0.83, 13.91], [1.139, 9.95, 5.672], [5.31, 10.377, 11.487], [4.218, 5.327, 9.27], [8.544, 0.18, 8.983], [5.803, 9.532, 7.191], [6.145, 2.661, 7.729], [0.892, 7.412, 6.41], [7.179, 6.339, 8.417], [8.393, 3.822, 8.972], [0.928, 3.674, 8.913], [9.55, 1.023, 11.414], [2.012, 0.276, 8.647], [4.918, 3.121, 5.414], [4.004, 4.469, 10.657], [10.025, 1.533, 5.57], [8.237, 1.074, 12.306], [8.063, 7.365, 11.736], [5.587, 4.672, 8.75], [3.613, 2.255, 5.925], [4.666, 6.84, 9.541], [7.504, 8.909, 11.853], [2.039, 9.535, 23.045], [9.045, 7.864, 24.175], [0.306, 5.427, 22.567], [9.623, 5.433, 20.455], [9.054, 2.534, 22.042], [7.879, 9.219, 16.398], [9.054, 4.438, 23.072], [3.441, 3.995, 19.21], [5.413, 7.527, 20.371], [7.295, 6.619, 24.303], [3.802, 3.55, 21.477], [7.483, 1.065, 21.76], [5.543, 1.471, 23.749], [0.545, 1.116, 17.823], [8.805, 4.376, 18.161], [5.303, 2.764, 16.622], [2.199, 1.932, 19.99], [7.961, 0.048, 15.068], [3.786, 0.136, 23.582], [7.287, 0.135, 23.594], [5.542, 7.872, 24.169], [0.377, 7.668, 20.608], [3.747, 1.099, 21.822], [1.383, 8.226, 13.518], [5.441, 3.544, 19.606], [3.797, 9.058, 24.885], [9.348, 9.735, 19.918], [9.045, 1.468, 23.765], [9.574, 5.962, 16.96], [2.272, 1.154, 16.806], [3.61, 0.276, 19.882], [3.805, 5.43, 22.565], [3.875, 6.152, 20.571], [2.044, 1.472, 23.747], [6.426, 5.519, 17.753], [2.034, 6.965, 22.368], [2.272, 4.873, 16.387], [2.588, 3.129, 17.506], [9.344, 2.192, 19.918], [9.58, 8.224, 15.788], [2.066, 2.557, 22.031], [5.556, 4.444, 23.062], [7.085, 6.117, 20.495], [0.284, 0.134, 23.592], [5.536, 6.964, 22.363], [3.795, 6.617, 24.306], [5.583, 0.958, 20.125], [0.291, 9.054, 24.894], [9.817, 2.461, 10.698], [7.436, 0.07, 19.846], [7.284, 9.056, 24.894], [6.878, 2.941, 14.377], [2.054, 4.442, 23.064], [0.296, 6.613, 24.312], [7.351, 3.585, 21.353], [7.31, 5.428, 22.565], [0.296, 3.502, 21.608], [4.548, 2.448, 12.239], [1.672, 9.75, 16.015], [5.544, 9.536, 23.033], [7.158, 4.494, 19.288], [3.983, 8.888, 20.646], [10.486, 4.012, 19.419], [8.961, 7.582, 20.246], [5.548, 2.44, 21.707], [2.041, 7.867, 24.174], [6.368, 8.009, 16.125], [8.414, 5.299, 15.512], [0.308, 1.038, 21.785], [9.048, 6.96, 22.367], [9.039, 9.531, 23.048], [0.302, 0.593, 19.684], [2.159, 7.38, 18.563], [0.635, 4.859, 17.652], [5.863, 5.683, 14.86], [5.051, 7.776, 18.409], [1.694, 2.729, 12.221], [2.147, 6.915, 12.434], [8.853, 7.293, 18.258], [1.795, 4.699, 20.004], [1.794, 9.756, 19.95], [4.841, 2.669, 14.982], [0.907, 8.284, 15.28], [3.766, 5.328, 17.729], [3.671, 6.653, 15.607], [1.052, 3.582, 15.099], [2.194, 7.771, 20.231], [7.084, 8.73, 20.47], [5.257, 6.701, 16.943], [3.613, 0.412, 17.943], [3.282, 1.662, 15.113], [7.564, 4.842, 13.909], [0.984, 6.494, 15.94], [1.158, 5.504, 13.152], [9.177, 3.883, 13.314], [0.584, 3.83, 13.35], [7.442, 10.327, 17.937], [7.371, 1.215, 13.872]]}, "run_times": ["melt and quench of 2 cells with the learned potential PET-MAD, 64 runs (170 atoms): 2,083 to 6,668 s each on 4 vCPUs (AMD EPYC, Intel Xeon).", "r²SCAN relaxation, 128 runs (170 atoms): 102 to 1,479 s each on 16 vCPUs (AMD EPYC, Intel Xeon).", "HSE06 single point, 4 runs (170 atoms): 487 to 857 s each on 16 vCPUs (AMD EPYC, Intel Xeon)."]}